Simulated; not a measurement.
{"formula": "TiIrGa", "space_group": "P-62m", "property": "phonon-limited electrical resistivity", "method": {"name": "Harmonic phonons and their coupling to the electrons by linear response in PBEsol, with spin–orbit coupling, and then the Boltzmann equation, whose result our own script scales to the converged plasma energy", "program": "dft", "known_error": "In our tests on 16 heavy metals it gave 0.6 to 1.3 times the measured resistivities, and typically 0.85 times."}, "notes": ["The mesh of phonons stands for a supercell 12 Å wide. The electrons' smearing of 0.4 eV, with which the phonons were calculated, can hide a weak charge-density wave. For the sums over the Fermi surface, the phonons and their coupling were interpolated onto a much denser mesh.", "The resistivity that is given without an axis is the inverse of the conductivity's mean over directions, the mean free path is a mean too, and the plasma energy a root mean square.", "The wire is a square one along the best of three directions at right angles, whose walls scatter every electron diffusely. Wires in other directions may differ: in our two tests on cubic metals, they gave up to 7% more in NiAl, and about twice as much in ReO₃.", "In our tests on 19 superconductors, which were without spin–orbit coupling, λ in PBEsol missed the value inferred from experiment by a factor of 1.4 on average.", "It's in PBEsol since we don't run r²SCAN's linear response with spin–orbit coupling."], "caution": "Some of these results are doubtful; see the notes after them.", "values": {"resistivity_300K_microohm_cm": 100, "resistivity_by_axis_300K_microohm_cm": {"a": 86, "c": 150}, "resistivity_rise_300K_percent_per_K": 0.37, "resistivity_77K_microohm_cm": 14, "resistivity_of_8nm_wire_along_best_of_three_axes_300K_microohm_cm": 140, "current_weighted_mean_free_path_300K_nm": 5.6, "drude_lifetime_300K_fs": 20, "electronic_thermal_conductivity_by_wiedemann_franz_300K_W_per_m_K": 7.3, "plasma_energy_eV": 1.6, "plasma_energy_by_axis_eV": {"a": 1.6, "c": 1.4}, "root_mean_square_fermi_speed_1e6_m_per_s": 0.21, "states_of_both_spins_at_fermi_level_per_eV_per_atom": 0.29, "electron_phonon_coupling_lambda": 0.2, "transport_electron_phonon_coupling": 0.21, "phonon_energy_below_which_half_of_the_transport_coupling_lies_meV": 19, "phonon_energy_below_which_half_of_the_resistivity_at_77K_lies_meV": 14}, "structure": {"cell": {"a": 7.228, "c": 2.981}, "sites": [["Ti", "3f", 0.38, 0, 0], ["Ir", "1a", 0, 0, 0], ["Ir", "2d", "1/3", "2/3", 0.5], ["Ga", "3g", 0.7114, 0, 0.5]], "relaxed_in": "r²SCAN", "starting_structure": "a calculated one from the Alexandria database"}, "ground_state": {"method": "r²SCAN", "program": "dft", "energy_above_hull_meV_per_atom": 0, "magnetic_order": "none"}, "notes_on_the_results": {"notes": ["The values aren't for the structure given, but for the one to which it relaxes again in PBEsol without spin–orbit coupling, where its volume is 1.7% smaller.", "In μΩ cm, the resistivity is 1207 times the transport coupling, λ_tr, over the square of the plasma energy in eV, times 0.95 for how fully 300 K excites the phonons, and times 1.02 for the rest: the current favours the states that scatter least, and the bands change within kT of the Fermi level. The rise with temperature and the value at 77 K are by Ziman's formula, which at 77 K lay 10 to 80% above the full Boltzmann equation in our tests.", "The mean free path isn't scaled to the converged plasma energy, and its convergence with the mesh for the Fermi surface wasn't checked. With an eighth of the points on the mesh for the Fermi surface, the resistivity comes out within 1%, and the wire's differs by under 1%. The density of states on the mesh for the Fermi surface is 9% below the converged one, so λ is probably about as much too low. The figure that is given for the states at the Fermi level is the converged one, and not the mesh's. There were 2 runs, in which the phonons' mesh, the k-points and the Fermi surface's mesh stood for supercells of the following widths. At 12, 35 and 82 Å, the Fermi surface wasn't well resolved, and λ was 0.20. The run at 12, 35 and 118 Å gave this result. The phonons' own mesh wasn't refined."]}, "run_times": {"this_property": ["PBEsol single point, 2 runs (9 atoms): 9 s (128 k-points) and 24 s (833 k-points) on 4 vCPUs (Intel Xeon).", "PBEsol relaxation (9 atoms, 325 k-points, 6 steps): 27 s on 4 vCPUs (Intel Xeon).", "PBEsol+SOC DFPT electron–phonon coupling with its ground state, Boltzmann resistivity and Eliashberg equations, 2 runs (9 atoms, 432 k-points, 16-point q-mesh): 25 min (5,488-point fine k- and q-mesh) and 35 min (16,000-point fine k- and q-mesh) on 60 vCPUs (Intel Xeon).", "Together these used 61 vCPU-hours."]}}